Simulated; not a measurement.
{"formula": "Ce5Nd3N8", "space_group": "R-3m", "property": "band gap", "method": {"name": "HSE06, without phonons or spin–orbit coupling", "program": "our DFT code", "known_error": "In our tests HSE06 left no gap in two magnets that are measured to have one of about 1 eV or more."}, "notes": ["The calculation keeps the crystal's symmetry, so it could miss a gap that needs orbitals or charges to order, or atoms to pair.", "The remaining notes are on the crystal's structure and ground state.", "Nd is calculated as trivalent, with its 4f electrons held in the core, so their moment and levels are left out. Its PAW file is pslibrary's, regenerated with an added f projector that was set by agreement with VASP.", "r²SCAN leaves the 4f electron of trivalent Ce at the Fermi level, which can make an insulator a metal. A partly filled 4f shell has several states in r²SCAN, and a calculation can end in one that is up to 0.1 eV per atom above the lowest.", "r²SCAN can give a metal moments that are too large, or that the real one lacks, and can choose the wrong order."], "caution": "Some of these results are doubtful; see the notes after them.", "values": {"band_gap_eV": 0.0, "sizes_of_the_largest_moments_within_atomic_spheres_μB": {"Ce": 0.88}}, "structure": {"cell": {"a": 7.212, "c": 17.679}, "sites": [["Ce", "3a", 0, 0, 0], ["Ce", "3b", 0, 0, 0.5], ["Ce", "9d", 0.5, 0, 0.5], ["Nd", "9e", 0.5, 0, 0], ["N", "6c", 0, 0, 0.2455], ["N", "18h", 0.1639, 0.8361, 0.0859]], "relaxed_in": "r²SCAN", "starting_structure": "a calculated one from the Alexandria database"}, "ground_state": {"method": "r²SCAN", "program": "our DFT code", "energy_above_hull_meV_per_atom": 1, "band_gap_eV": 0.0, "magnetic_order_without_the_4f_moments_of_Nd": "ferromagnetic", "kind_of_order_is_decided_in_this_method": false}, "notes_on_the_results": {"notes": ["Neither spin has a gap at the Fermi level in HSE06.", "HSE06's run for the gap ends with other moments than the ground state's: the net moment per formula unit goes from 3.08 to 4.72 μB.", "The remaining notes are on the crystal's structure and ground state.", "The magnetic order is undecided, since the lowest states are too close to rank with confidence."]}, "run_times": {"this_property": ["Our DFT code, HSE06 single point with band energies (16 atoms, 4×4×4 k-mesh, bands at 4 k-points, spin-polarised): 14 min on 16 vCPUs (Intel Xeon).", "Our DFT code, HSE06 single point with band energies (16 atoms, 4×4×4 k-mesh, bands at 4 k-points, spin-polarised): 41 min on 32 vCPUs (Intel Xeon).", "Our DFT code, PBEsol+U single point, 2 runs (16 atoms, 2×2×2 k-mesh, spin-polarised): 69 s to 3.3 min each on 4 vCPUs (Intel Xeon).", "Our DFT code, PBEsol+U search for the lowest filling of the orbitals (16 atoms, 2×2×2 k-mesh, spin-polarised, light settings): 14 min on 4 vCPUs (Intel Xeon).", "Our DFT code, HSE06 single point with band energies, with its SCF unconverged (16 atoms, 4×4×4 k-mesh, bands at 4 k-points, spin-polarised): 3.2 min on 32 vCPUs (Intel Xeon).", "Together these used 29 vCPU-hours."]}}